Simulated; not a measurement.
{"molecule": "V(NEtMe)2", "what": "The cross section and rate for the ionisation of bis(ethylmethylamido)vanadium by electrons, with its polarisability, in the gas", "formula": "C6H16N2V", "ligands": {"NEtMe": "ethylmethylamido"}, "about": "Each species is calculated as one molecule in vacuum, in its lowest form found. Molecules are chosen to fill series, and some have never been made.", "note": "V(NEtMe)2 has 2 further V–C contacts at a bonding distance (2.55 Å).", "series": ["The ions of M(NEtMe)2, in the gas", "The ions of VX2, in the gas", "The ions of V(NEtMe)ₙ, in the gas"], "method": {"structure": "The lowest form found of the neutral, a quartet, from starts that the learned potential OrbMol-v2 proposed. It was relaxed in ωB97X-D3(BJ), in PySCF.", "cross_section": "The binary-encounter-Bethe (BEB) model of Kim and Rudd (Phys. Rev. A 50, 3954), a formula with no fitted constant, on the binding and kinetic energies of Hartree–Fock orbitals from PySCF 2.15.1. Those are in def2-TZVP. The level with the largest share (96%) of the orbital that ωB97X-D3(BJ)'s ion lacks is moved to ωB97M-V's vertical ionisation energy, as is any that lies above that, and the others keep Hartree–Fock's energies, which are often too deep. The rates depend strongly on those levels, so they're rougher than the peak. It's the total over all the ions that a collision gives, but leaves out excitation followed by autoionisation. Orbitals of like energies are listed together. Atoms beyond Ne have that basis uncontracted, and SBKJC core potentials, after Huo and Kim (Chem. Phys. Lett. 319, 576). Ionisation from those cores is left out.", "on_G₀W₀'s_levels": "The same sum, on ωB97X-D3(BJ)'s orbitals in that basis, with their binding energies from PySCF's G₀W₀ (density-fitted, by analytic continuation), and with no level moved. Each estimates a band of the photoelectron spectrum, without spin–orbit coupling, though beyond about 20 eV a real band often breaks up into satellites. Levels that DFT puts deeper than 40 eV only keep DFT's energies, and are marked so. A level's make-up is Löwdin's, in the free atoms' orbitals. Each spin has levels of its own, which only roughly stand for the ion's multiplets.", "dipole_and_polarisability": "ωB97M-V without its VV10 term, in PySCF, with all electrons in x2c-TZVPPall and diffuse functions. The polarisability is the electronic part alone, from the dipole in small static fields."}, "checks_against_measurements": ["On 1 measured peak cross section of a transition metal's compound, BEB on Hartree–Fock's levels is off by 0.30 Å² (2.0%), but that is too few to judge. BEB on G₀W₀'s levels is off by 9.7%.", "The rates, and the cross sections away from the peak, aren't checked.", "On 23 measured first photoelectron bands of transition metals' compounds (mostly closed shells), G₀W₀ is off by a mean of 0.25 eV (2.6%) and at most 0.7 eV, which passes the limit of 5% that was set beforehand. Their deeper levels aren't checked.", "On 16 measured polarisabilities (of hydrides, halides, three metallocenes and OsO4), ωB97M-V is off by a mean of 0.31 Å³ (3.6%), which passes the limit of 6% that was set beforehand, as do its trends. It had no case like this one, so this counts as unchecked."], "doubts": ["Some of these results are doubtful; see the notes after them."], "vertical_ionisation_energy_eV": {"ωB97M-V": 6.47, "PBE0-D3(BJ)": 6.34, "r²SCAN-D4": 6.2, "B2GP-PLYP-D3(BJ)": 6.36}, "Hartree–Fock_orbitals_[binding_eV,kinetic_eV,electrons]": [[8.0, 38.2, 1], [8.4, 40.2, 2], [8.7, 40.4, 1], [9.9, 93.5, 1], [10.8, 46.1, 2], [10.9, 118.4, 1, "moved to the ionisation energy"], [11.2, 119.3, 1], [12.0, 40.7, 1], [12.5, 53.9, 1], [13.1, 39.2, 4], [13.5, 28.9, 4], [14.5, 31.3, 3], [14.8, 33.0, 1], [15.2, 26.8, 4], [15.9, 29.9, 3], [15.9, 32.1, 1], [16.8, 30.1, 3], [17.0, 33.7, 1], [17.2, 24.3, 4], [21.4, 37.5, 4], [23.8, 37.4, 4], [27.5, 37.1, 4], [31.4, 45.2, 4], [49.1, 73.5, 2], [50.5, 72.6, 1], [56.4, 73.8, 2], [57.4, 74.4, 1], [82.7, 40.5, 1], [88.5, 40.7, 1], [305.7, 436.0, 12], [421.3, 601.9, 4]], "BEB_cross_section_Å²": {"8 eV": 0.1, "10 eV": 0.8, "12 eV": 1.79, "15 eV": 3.87, "20 eV": 8.96, "30 eV": 16.6, "50 eV": 23.2, "70 eV": 24.7, "100 eV": 24.3, "200 eV": 19.5, "500 eV": 11.6, "1000 eV": 7.08}, "its_peak": {"eV": 76, "Å²": 24.8}, "BEB_rate_coefficient_for_Maxwellian_electrons_m³_per_s": {"kT = 2 eV": {"value": 1e-15, "with_the_methods'_highest_and_lowest_ionisation_energies": [1e-15, 1.1e-15]}, "kT = 3 eV": {"value": 6.3e-15, "with_the_methods'_highest_and_lowest_ionisation_energies": [6.3e-15, 6.5e-15]}, "kT = 5 eV": {"value": 3.5e-14, "with_the_methods'_highest_and_lowest_ionisation_energies": [3.5e-14, 3.6e-14]}, "kT = 10 eV": {"value": 1.7e-13, "with_the_methods'_highest_and_lowest_ionisation_energies": [1.7e-13, 1.7e-13]}}, "on_G₀W₀'s_levels": {"G₀W₀_levels_[binding_eV,kinetic_eV,electrons,make-up]": [[6.9, 114.4, 1, "90% V 3d"], [7.0, 61.5, 1, "49% N 2p, 30% V 3d"], [7.0, 76.7, 1, "54% V 3d, 29% N 2p"], [7.1, 122.0, 1, "93% V 3d"], [7.4, 40.8, 1, "77% N 2p"], [7.8, 43.6, 1, "64% N 2p"], [7.9, 51.4, 1, "55% N 2p, 26% V 3d"], [9.7, 48.4, 2, "60% N 2p"], [11.0, 43.5, 1, "40% N 2p, 23% C 2p"], [11.2, 45.9, 1, "36% N 2p, 25% C 2p"], [12.2, 39.4, 4, "62% C 2p"], [12.8, 29.2, 4, "53% C 2p, 45% H 1s"], [13.6, 32.2, 3, "53% C 2p, 34% H 1s"], [13.8, 32.3, 1, "51% C 2p, 33% H 1s"], [14.2, 27.0, 4, "54% C 2p, 34% H 1s"], [14.7, 30.9, 4, "57% C 2p"], [15.6, 31.5, 4, "56% C 2p, 22% H 1s"], [15.9, 24.6, 4, "60% C 2p, 28% H 1s"], [19.1, 38.4, 4, "32% C 2p, 29% H 1s"], [21.2, 38.5, 4, "41% C 2s, 33% H 1s"], [24.0, 38.1, 4, "49% C 2s, 26% H 1s"], [26.7, 45.7, 4, "36% N 2s, 33% C 2s"], [44.3, 73.2, 2, "100% V 3p", "DFT's"], [45.3, 72.4, 1, "97% V 3p", "DFT's"], [47.9, 73.7, 3, "99% V 3p", "DFT's"], [72.3, 40.3, 1, "98% V 3s", "DFT's"], [75.3, 40.5, 1, "98% V 3s", "DFT's"], [279.8, 435.5, 12, "99% C 1s", "DFT's"], [390.5, 601.4, 4, "100% N 1s", "DFT's"]], "BEB_cross_section_Å²": {"8 eV": 0.363, "10 eV": 1.58, "12 eV": 2.94, "15 eV": 5.83, "20 eV": 11.9, "30 eV": 20.6, "50 eV": 27.5, "70 eV": 28.9, "100 eV": 28.1, "200 eV": 22.4, "500 eV": 13.2, "1000 eV": 8.01}, "its_peak": {"eV": 73, "Å²": 28.9}, "BEB_rate_coefficient_for_Maxwellian_electrons_m³_per_s": {"kT = 2 eV": 1.8e-15, "kT = 3 eV": 9.9e-15, "kT = 5 eV": 4.9e-14, "kT = 10 eV": 2.2e-13}, "agreement": "Its first level, at 6.93 eV, is 7% above ωB97M-V's vertical ionisation energy. Its peak is 17% above that on Hartree–Fock's levels, and its rate at kT = 3 eV is 56% above theirs."}, "in_ωB97M-V": {"dipole_moment_D": 0.04, "mean_polarisability_Å³": 19.7}, "atoms_in_ωB97X-D3(BJ)_Å": "V 0.000 0.000 0.000; C 1.643 0.831 1.769; C 0.486 1.797 2.037; N -0.577 1.490 1.103; C -1.741 2.324 1.265; H 2.018 0.940 0.729; H 1.329 -0.220 1.941; H 2.515 0.995 2.417; H 0.848 2.842 1.928; H 0.158 1.692 3.093; H -2.191 2.231 2.276; H -1.514 3.400 1.113; H -2.517 2.045 0.532; C -1.681 -0.882 -1.710; C -0.571 -1.918 -1.900; N 0.513 -1.583 -1.000; C 1.620 -2.503 -1.069; H -1.312 0.141 -1.938; H -2.549 -1.038 -2.365; H -2.075 -0.909 -0.672; H -0.979 -2.933 -1.703; H -0.246 -1.916 -2.963; H 2.413 -2.202 -0.364; H 1.324 -3.542 -0.812; H 2.075 -2.541 -2.081", "notes_on_the_results": {"doubts": ["In the reference determinant of B2GP-PLYP-D3(BJ), V(NEtMe)2⁺ at the neutral's structure is a mixture of spins (⟨S²⟩ is 2.41, against 2.00 for a pure triplet), which makes B2GP-PLYP-D3(BJ) less sure."]}, "run_times": ["ωB97X-D3(BJ) relaxations of a neutral species, with its vibrations, and its single points in four functionals and with spin–orbit coupling, and its ions at that structure, its Hartree–Fock orbitals and its dipole in small fields, in PySCF (25 atoms): 5,364 s on 8 vCPUs (AMD EPYC).", "ωB97X-D3(BJ) single points of a neutral and its cation, with the neutral's Hartree–Fock orbitals and G0W0 levels, in PySCF (25 atoms): 927 s on 8 vCPUs (AMD EPYC)."]}